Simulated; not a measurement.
{"formula": "La2Ag5Zn5", "space_group": "Pmmm", "property": "Bader charges", "method": {"name": "r²SCAN, with Bader's analysis of the density", "program": "our DFT code", "known_error": "In our tests on over 100 crystals, our DFT code's and VASP's mean charges of an element differed by 0.01 e in the median, and by about 0.3 e at most, in perchlorates, where our DFT code's match a calculation with all the electrons."}, "notes": ["Sites are numbered by element in the order of the structure's list, and are given only where an element's atoms differ by 0.05 e or more.", "A Bader charge is not an oxidation state: in a salt it's usually smaller, and in an alloy it also counts how the atoms share the space.", "Our own script averages the atoms' charges, and gives any maximum of the density on a bond between two like atoms of a non-metal or metalloid to those atoms.", "Electrons between the atoms, as in an electride, count as an atom's unless the density has a maximum there."], "values": {"mean_charges_e": {"La": 1.49, "Ag": -0.51, "Zn": -0.09}, "charges_of_unlike_sites_e": {"Ag1": -0.46, "Ag2": -0.48, "Ag3": -0.55, "Zn1": -0.13, "Zn2": -0.08}, "mean_basin_volumes_Å3": {"La": 23.3, "Ag": 20.2, "Zn": 17.3}}, "structure": {"cell": {"a": 4.509, "b": 5.407, "c": 9.605}, "sites": [["La", "1a", 0, 0, 0], ["La", "1g", 0, 0.5, 0.5], ["Ag", "1d", 0.5, 0, 0.5], ["Ag", "2q", 0, 0, 0.3234], ["Ag", "2r", 0, 0.5, 0.1677], ["Zn", "1f", 0.5, 0.5, 0], ["Zn", "4v", 0.5, 0.2508, 0.2463]], "relaxed_in": "r²SCAN", "starting_structure": "a calculated one from the Alexandria database"}, "ground_state": {"method": "r²SCAN", "program": "our DFT code", "energy_above_hull_meV_per_atom": 4, "magnetic_order": "none"}, "run_times": {"this_property": ["Our DFT code, r²SCAN single point with Bader charges (12 atoms, 392 k-points): 16 s on 16 vCPUs (AMD EPYC)."]}}